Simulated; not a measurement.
{"formula": "Sr4PbCeO8", "space_group": "P2/m", "property": "spin–orbit splittings at the band edges", "method": {"name": "r²SCAN with spin–orbit coupling", "program": "dft", "known_error": "In our tests on 11 semiconductors with no atom heavier than tellurium, r²SCAN's split-off energies were typically 5% under the measured ones (in Carrier and Wei, arXiv:cond-mat/0403409), while its gaps are usually too narrow, and its spin splittings have had only one test against measurement (Sakano et al., arXiv:1205.3005)."}, "notes": ["The bands, and so the gap, were made self-consistent with spin–orbit coupling, with no atom moved.", "The crystal has an inversion, which with time reversal keeps every level twofold, so no band's spins are split.", "Coordinates of k are in the reciprocal axes of the conventional cell.", "The remaining notes are on the crystal's structure and ground state.", "The gap in r²SCAN is typically 20 to 30% too narrow, by our tests."], "values": {"r²SCAN_gap_without_the_coupling_eV": 2.13, "r²SCAN_gap_with_the_coupling_eV": 2.13, "valence_top_at": "zone-boundary point k = (0, 0.5, 0.5)", "conduction_bottom_at": "Γ", "valence_spin_splitting_meV": 0, "valence_spin_splitting_coefficient_α_eV_Å": 0, "conduction_spin_splitting_meV": 0, "conduction_spin_splitting_coefficient_α_eV_Å": 0}, "structure": {"cell": {"a": 6.142, "b": 3.569, "c": 10.24, "beta": 91.4}, "sites": [["Sr", "2m", 0.0702, 0, 0.6848], ["Sr", "2m", 0.4312, 0, 0.176], ["Pb", "1b", 0, 0.5, 0], ["Ce", "1h", 0.5, 0.5, 0.5], ["O", "2m", 0.2229, 0, 0.9508], ["O", "2m", 0.2718, 0, 0.4538], ["O", "2n", 0.139, 0.5, 0.1912], ["O", "2n", 0.3635, 0.5, 0.6957]], "relaxed_in": "r²SCAN", "starting_structure": "a calculated one, made by putting other elements into a structure from the Materials Project or the Crystallography Open Database and relaxing it with the learned potential PET-OMat"}, "ground_state": {"method": "r²SCAN", "program": "dft", "energy_above_hull_meV_per_atom": 3, "magnetic_order": "none"}, "notes_on_the_results": {"notes": ["Without the coupling, neither edge is a threefold level that lies clear of the other bands, so no split-off energy is given."]}, "run_times": {"this_property": ["r²SCAN+SOC single point with band energies (14 atoms, 48 k-points, with a search for the band edges over many further k-points): 13 s on 16 vCPUs (AMD EPYC)."]}}